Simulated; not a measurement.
{"formula": "TlHgO", "space_group": "C2/m", "property": "refractive index and optical absorption", "method": {"name": "r²SCAN+rVV10 by independent particles, moved to HSE06's gap, without excitons, local fields, phonons or spin–orbit coupling", "program": "dft", "known_error": "In our tests on 54 crystals with direct gaps over 1.2 eV, it missed the refractive index measured below the gap by 3% on average, while Abbe numbers were about a quarter too high, and absorption near the edge was often only half the measured."}, "notes": ["Local fields would lower the index and the absorption most for light polarised perpendicular to its layers. In our tests on four layered semiconductors, that index less the one within the layers was 0.2 to 0.6 too high, so a large birefringence may be half the real one, and a small one many times too small or of the wrong sign. If p, d or f levels of Tl and Hg form a band edge, spin–orbit coupling mixes them, which can shrink the spread between polarisations.", "Coordinates of k are in the reciprocal axes of the conventional cell."], "caution": "Some of these results are doubtful; see the notes after them.", "values": {"refractive_index_at_long_wavelengths": 2.85, "electronic_permittivity": 8.11, "refractive_index_at_589_nm": 3.42, "refractive_index_at_589_nm_by_polarisation": {"along b": 3.28, "at 11° from c": 3.47, "at 13° from a": 3.51}, "birefringence_at_long_wavelengths": 0.172, "birefringence_at_589_nm": 0.231, "abbe_number": null, "onset_of_direct_absorption_at_1_per_μm_eV": 1.65, "onset_above_band_gap_eV": 0.69, "onset_of_direct_absorption_at_10_per_μm_eV": 2.24, "direct_absorption_at_589_nm_per_μm": 5.6, "efficiency_of_an_ideal_solar_cell_0.5_μm_thick_by_direct_absorption_percent": 14.2}, "structure": {"cell": {"a": 14.622, "b": 3.594, "c": 5.257, "beta": 91.54}, "sites": [["Tl", "4i", 0.1858, 0, 0.2461], ["Hg", "4i", 0.4355, 0, 0.3304], ["O", "4i", 0.3348, 0, 0.0532]], "relaxed_in": "r²SCAN+rVV10", "starting_structure": "a calculated one from the Open Quantum Materials Database"}, "ground_state": {"method": "r²SCAN+rVV10", "program": "dft", "energy_above_hull_meV_per_atom": 33, "magnetic_order": "none"}, "notes_on_the_results": {"notes": ["Every transition is moved up by 0.35 eV, which makes the least direct gap 1.65 eV, as in HSE06. The band gap in HSE06 is 0.96 eV, and without phonons nothing is absorbed between the two.", "The transition across r²SCAN+rVV10's least direct gap, at a point near k = (0.35, 0.46, 0.03), is allowed: its Kane energy 2|p|²/m is 1.68 eV, as a mean over polarisations.", "Some polarisation reaches 1 per μm at 1.65 eV, and at 2.16 eV all of them do, a spread of 0.51 eV. The first polarisation lies along b and the last at 30° from c, 90° apart.", "Up to 9 eV, the mean ε₂, smoothed by 0.1 eV, has a peak of 12 at 4.0 eV.", "Light of 589 nm lies above the direct gap, so the index there is the real part of a complex one, which we haven't tested and which can change fast with the wavelength. The mean index rises by 0.0554 from 656 to 486 nm, for an Abbe number of 43.7, which doesn't count, since the crystal absorbs at or near those wavelengths.", "Sunlight (AM1.5G) offers 50.6 mA/cm² above the band gap of 0.96 eV, of which a film 500 nm thick on a mirror, with no reflection at its front, absorbs 23.8 by direct transitions. With only the radiative loss of a perfect absorber with that gap, a film's efficiency would be 14.2%. With so indirect a gap a real film also absorbs with a phonon's help, as silicon does, and could be far more efficient.", "The onsets share the error of HSE06's gap. In our tests on 27 semiconductors to which it gave under 1 eV, HSE06 missed the measured gap by 0.2 eV on average.", "The remaining notes are on the crystal's structure and ground state.", "At its size, the gap in r²SCAN+rVV10 is typically 20 to 40% too narrow, by our tests, and can be under half the real one."]}, "run_times": {"this_property": ["HSE06 single point with band energies, 2 runs (6 atoms, 135 k-points): 22 s (bands at 6 k-points) and 23 s (bands at 1 k-point) on 16 vCPUs (Intel Xeon).", "r²SCAN+rVV10 single point with independent-particle optics (6 atoms, 240 k-points, 120-point k-mesh for the optics, 66 bands, k·p interpolation between the k-points): 47 s on 4 vCPUs (Intel Xeon).", "r²SCAN+rVV10 single point with independent-particle optics (6 atoms, 240 k-points, 1 k-point for the optics, 10 empty bands): 38 s on 4 vCPUs (Intel Xeon).", "Together these used 18 vCPU-minutes."]}}